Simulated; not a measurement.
{"property": "adsorption energy", "adsorbate": "AcOH", "adsorbate_name": "acetic acid", "adsorbate_formula": "C2H4O2", "surface": "Cu(100), with half a layer of Cl in fourfold hollows (c(2×2))", "definition": "The energy of the slab with one adsorbate, less those of the relaxed clean slab and the free adsorbate, so that a negative one means binding. It has no zero-point, thermal or spin–orbit term.", "method": "Plane-wave PAW DFT, with a dipole correction and Gaussian smearing of 0.2 eV, extrapolated to none. r²SCAN+rVV10 relaxed the slabs at a cutoff of 570 eV with a shifted 2×2 mesh, and their energies are single points with a shifted 4×4 mesh. rev-vdW-DF2 and vdW-DF2 each relaxed the lowest structure and its references again, with no search of its own (so a looser form may be lower in it) and with the slab scaled to its own lattice, at 510 eV (570 for vdW-DF2). The free adsorbate is in a box, at Γ with 0.01 eV of smearing. The DFT code's cutoffs are the middle of a smooth edge, and its single points have its search for lower electronic states. The slab's runs have no spin.", "slab": "The slab was cut from the bulk crystal, with 4 atomic layers. The lowest 2 are held at the bulk's places. Its cell has 64 Cu and 8 Cl, and one adsorbate on one side, which is 0.99 per nm².", "search": "The learned potential PET-MAD with D3 and another learned potential proposed poses from 240 starts and 48 further moves. DFT took a few steps in 10 trials, and went on to relax 4. The search was for the whole molecule, and didn't look for its reactions, whose products may lie much lower. Starts were put in contact, so a barrier may lie between the gas and a structure here.", "known_errors": "This sort of face wasn't checked against measurements. On others r²SCAN+rVV10 mostly bound small adsorbates too strongly, with mean errors of 23% for atoms, radicals and CO on bare metals, 31% for other molecules there and 41% on bare conducting compounds. Against the RPA on its own structures, on Cu, Ru, Mo and TiN, r²SCAN+rVV10 bound molecules more strongly by 0.42 eV on average (44%, in 38 cases), and atoms and radicals by 0.45 eV (12%, in 17). rev-vdW-DF2 did so by 21% and 13%. In 70 random cases, two searches that were at least as thorough as this one differed by over 0.05 eV in five (by up to 1.2 eV, or about 50%), and in a sixth only one of them found a minimum with the molecule whole. So a lower structure is missed in a few per cent or more. In 25 cases, 1.3 to 2 times the area moved the energy by 0.02 eV on average (1%), and 0.19 at most. On ten metallic faces two more held layers moved CO's and O's energies by 0.06 eV on average (2%), and by 0.13 at most.", "adsorption_energy_eV": {"r²SCAN+rVV10": -0.31, "rev-vdW-DF2": -0.26, "vdW-DF2": -0.3}, "agreement": "The 3 functionals agree on the sign. They span 0.05 eV, or 16% of r²SCAN+rVV10's value.", "in_r²SCAN+rVV10": {"geometry": {"about": "A bond here is a distance within 0.4 Å of the sum of two covalent radii, or 0.3 Å with H.", "binding": "No atom of it is within bonding distance of the surface, and it has no ordinary hydrogen bond.", "pair_that_comes_nearest_to_a_bond_ang": {"adsorbate H to surface Cl": 2.75}, "height_of_its_lowest_O_over_the_outermost_Cl_ang": 2.21, "its_most_changed_bonds_free_and_adsorbed_ang": {"C–O": [[1.356, 1.351], [1.203, 1.206]], "C–H": [[1.091, 1.089], [1.09, 1.092], [1.085, 1.086]], "O–H": [[0.968, 0.97]]}, "largest_move_in_the_slab_but_for_H_ang": {"Cl": 0.02}, "shortest_distance_to_its_periodic_images_ang": 6.25}, "parts_of_the_energy_eV": {"straining_the_slab": 0.0, "straining_the_adsorbate": 0.0, "between_its_periodic_images_without_the_slab": 0.0, "joining_the_two_in_those_shapes": -0.31}, "rVV10's_term_within_the_whole_eV": -0.2, "bader_charges_e": {"net_on_the_adsorbate's_atoms": -0.01}, "dipole_of_the_free_adsorbate_debye": 1.77, "work_function_clean_and_covered_eV": [5.36, 5.07], "structure": {"about": "In Å, from the slab's nearest atom, with z along the outward normal.", "cell_ang": [[10.07, 0.0, 0.0], [0.0, 10.07, 0.0], [0.0, 0.0, 28.0]], "adsorbate": ["C 3.48 1.79 3.29", "C 2.42 0.87 2.75", "O 2.61 -0.18 2.20", "O 1.18 1.36 2.98", "H 3.23 2.83 3.09", "H 4.44 1.52 2.85", "H 3.53 1.66 4.37", "H 0.56 0.72 2.59"], "nearest_atoms_of_the_slab": ["Cl 0.00 0.00 0.00", "Cl 2.53 2.53 -0.02", "Cl 2.53 -2.53 -0.03", "Cl 5.06 0.00 -0.02", "Cu 3.79 -1.26 -1.65", "Cl 5.05 5.03 0.00", "Cu 1.27 -1.26 -1.66", "Cu 3.79 1.25 -1.66", "Cu 1.27 1.25 -1.66", "Cl 7.57 2.52 0.00"]}}, "as_the_other_functionals_relaxed_it": {"rev-vdW-DF2": {"lattice_longer_by_percent": 1.3, "distance_from_its_H_to_Cl_ang": 2.68}, "vdW-DF2": {"lattice_longer_by_percent": 5.4, "distance_from_its_H_to_Cl_ang": 2.77}}, "orbital_levels_from_the_vacuum_eV": {"about": "An empty level within 1.2 eV of the vacuum is left out.", "r²SCAN+rVV10": {"free_adsorbate": {"highest_filled": -6.82}}}, "runs_below": "They are those on the slab with its adsorbate, and any that ran out of memory. The references' had like inputs, and are left out with their warnings. The first steps were stopped after six on purpose, which the DFT code can call a failure.", "run_times": ["relaxations with a learned potential, and not DFT (80 atoms): 30 s on one shared H100.", "search for poses with the learned potential PET-MAD-S 1.6.0 and D3 (80 atoms): 1,439 s on 16 vCPUs (AMD EPYC).", "r²SCAN+rVV10 first steps from several poses in the DFT code, 3 runs (80 atoms): 713 to 1,971 s each on 8 vCPUs (Intel Xeon).", "r²SCAN+rVV10 relaxation, 4 runs (80 atoms): 245 to 607 s each on 8 vCPUs (AMD EPYC, Intel Xeon).", "r²SCAN+rVV10 single point, 4 runs (80 atoms): 225 to 2,098 s each on 16 vCPUs (AMD EPYC, Intel Xeon).", "rev-vdW-DF2 relaxation (80 atoms): 607 s on 8 vCPUs (AMD EPYC).", "rev-vdW-DF2 single point (80 atoms): 110 s on 16 vCPUs (AMD EPYC).", "vdW-DF2 relaxation (80 atoms): 1,141 s on 8 vCPUs (Intel Xeon).", "vdW-DF2 single point (80 atoms): 103 s on 16 vCPUs (AMD EPYC)."]}